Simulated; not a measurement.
{"formula": "SrGaAlS4", "space_group": "P4/nbm", "property": "point defect", "of": {"defect": "La on Sr's site"}, "method": {"name": "r²SCAN supercell at one k-point, searched from several starting structures in PBEsol, corrected for its size, and set against HSE06's band edges", "program": "VASP 6.6.1, with our DFT code for the band edges and the permittivity, and pydefect 0.10.1 for the correction"}, "notes": ["Charges from +1 to −1 were calculated, in a supercell of 56 atoms whose images lie 11.9 Å apart. There, at one mean-value k-point, away from Γ, VASP relaxed eleven defect structures with PBEsol, and then, with r²SCAN, the best at each charge that the defect held. A relaxation stops, often at its first step in the second functional, once it is predicted to gain under 4 meV more in the first or 8 meV in the second, and that gain is counted. One that runs out of steps may have up to 50 meV left. The size correction (after Kumagai and Oba) uses a static permittivity of 7.9 to 9.5 by axis.", "The remaining notes are on the crystal's structure and ground state.", "The gap in r²SCAN is typically 20 to 30% too narrow, by our tests."], "caution": "Some of these results are doubtful; see the notes after them.", "structure": {"origin_choice": 2, "cell": {"a": 7.487, "c": 5.948}, "sites": [["Sr", "2a", 0.25, 0.25, 0], ["Ga", "2d", 0.75, 0.25, 0.5], ["Al", "2c", 0.75, 0.25, 0], ["S", "8m", 0.0873, 0.9127, 0.2445]], "relaxed_in": "r²SCAN", "starting_structure": "a calculated one, made by putting other elements into a structure from the Materials Project or the Crystallography Open Database and relaxing it with the learned potential PET-OMat"}, "values": {"host_band_gap_eV": 3.74, "stable_charges": [1, 0], "further_charges_may_be_stable": true, "transition_levels": [{"charges": "+1/0", "above_valence_band_eV": null, "below_conduction_band_eV": null}], "formation_energy_with_fermi_level_at_valence_band_top_eV": {"+1": -2.13, "0": null, "-1": 5.06}, "formation_energy_with_fermi_level_in_mid_gap_eV": -0.26, "growth_for_these_energies": {"favours_the_defect": "most", "chemical_potentials_from_elements_at_0_K_eV": {"La": -4.99, "Sr": -4.59}, "in_equilibrium_with": ["the phases into which the crystal would decompose, in its place", "solid SrAl₂S₄ from the Materials Project", "solid SrGa₂S₄ from the Materials Project", "solid GaS from the Materials Project", "solid La₃Al₅S₁₂ from Alexandria", "solid La₉Al₅S₂₁ from the Materials Project"]}, "unpaired_electrons": {"+1": 0, "0": 1}}, "ground_state": {"method": "r²SCAN", "program": "our DFT code", "energy_above_hull_meV_per_atom": 21, "magnetic_order": "none"}, "notes_on_the_results": {"notes": ["Aligned by the mean electrostatic potential, HSE06's valence-band top lies 0.42 eV below r²SCAN's, and its conduction-band bottom 0.22 eV above r²SCAN's, whose gap is 3.11 eV with the supercell's settings. Unless it is said below, a deep level stays put while those edges move, so its depth changes by that edge's shift.", "It isn't known whether the defect can turn negative.", "At a charge of +1, it has 8 S at 3.09 Å and 4 Al at 3.72 to 3.75 Å, where Sr had 8 S at 3.16 Å and 4 Al at 3.74 Å. At a charge of 0 the defect has the localised electron. 100% of its orbital is on one La. The La's 8 bonds to S, of 3.09 Å, lengthen by between 0.09 and 0.13 Å.", "At a charge of −1 it or the atoms near it can rearrange, but the best such structure that was found misses being stable by 0.38 eV where it comes nearest: it has 8 S at 2.79 to 3.18 Å and 4 Al at 3.65 to 3.79 Å, where Sr had 8 S at 3.16 Å and 4 Al at 3.74 Å.", "These energies put the crystal 21 meV per atom above its competing phases of other formulas, which is within the functional's error, so it is taken as level with them, which narrows the chemical potentials' range or fixes them.", "The following capture's numbers are only for information, and aren't settled, since the energy of one of its two charges isn't. At a charge of 0 the defect can capture a hole from the valence-band top, which frees 3.07 eV. The atoms then move, by 2.6 amu^½ Å in mass-weighted distance, and give 0.52 eV to phonons, so the emission peaks at 2.55 eV. Of that relaxation, 0.18 eV is the correction for the cell's size, mostly for the ions' polarisation beyond it. The motion and its forces are only those within the cell. By the forces that set off that motion, the phonons' mean energy is 30 meV, and so the Huang–Rhys factor is 17. That makes the band 0.29 eV wide at half its height in the cold, and 0.41 eV at 300 K. The two states' parabolas cross 3.1 eV up, which is the classical barrier to capture without light. Any error in HSE06's gap passes into these energies.", "Where La has a partly filled d or f shell, its levels are less sure, since r²SCAN misplaces such a shell. At a charge of −1 the extra electrons spread widely from each of the search's usual starting structures that settled in PBEsol, whose conduction band lies too low. So four distorted starting structures were relaxed again at a k-point where that band lies 0.29 eV higher. The lowest structure that kept those electrons localised was relaxed in r²SCAN at the usual k-point, and kept them there too.", "At a charge of 0 the electron settles on La, whose empty 4f levels r²SCAN puts too low, so that charge's energy and levels aren't settled.", "These numbers aren't settled, and are only for information. With the Fermi level at the valence-band top, the formation energy came out at 0.94 eV at a charge of 0. A localised carrier's energy is from an orbital of the distorted cell without it, and moves with its band edge from r²SCAN to HSE06. Counted from the valence-band top, the runs put the level (+1/0) at 3.07 eV.", "With the Fermi level less than 2.13 eV above the valence-band top its energy is below zero, so it would form until it had pushed the Fermi level back.", "Only the nearest neighbours are listed, so longer bonds may be left out. HSE06 often makes so wide a gap too narrow, by a few tenths of an eV or, in the widest, by over 2 eV, so levels may lie further from one edge or both than is given, and one just inside the true gap may be missed. The edges' error also passes into the formation energies of charged states, and of those with a shallow or localised carrier."], "on_the_method": {"known_error": "Twenty donors' levels were 0.15 eV from measured ones on average, but the seven deeper than 0.1 eV were 0.4 off and the worst 1.4; formation energies were 0.5 eV off for Schottky and Frenkel pairs, nearly all in halides, and a like calculation of neutral oxygen vacancies was 0.8 eV off."}}, "run_times": {"this_property": ["Our DFT code, r²SCAN single point (14 atoms, 36 k-points): 10 s on 4 vCPUs (AMD EPYC).", "Our DFT code, HSE06 single point with band energies (14 atoms, 16 k-points, bands at 2 k-points): 41 s on 16 vCPUs (AMD EPYC).", "Our DFT code, r²SCAN single point with band energies (14 atoms, 54 k-points, bands at 4 k-points): 9 s on 4 vCPUs (AMD EPYC).", "Our DFT code, r²SCAN DFPT Γ-point phonons, permittivity and Born charges with their ground state (14 atoms, 36 k-points, further k-points of its own for the field's response): 23 s on 16 vCPUs (AMD EPYC).", "pydefect, finite-size charge corrections, 17 runs: 2 to 3 s each on 4 vCPUs (Intel Xeon), summing to 35 s.", "Its runs, timed or not, include those on the perfect crystal, and any on an element, but not those behind its hull of competing phases."]}}